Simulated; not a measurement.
{"material": "amorphous SiO₂/largely crystalline HfO₂ with an oxide layer of 50% Mo and 50% Y", "family": "dipole layers between amorphous silica and largely crystalline hafnia", "design": {"dopant": "Y", "codopant": "Mo", "share": 50}, "added_cations_1e14_per_cm2": {"Mo": 3.63, "Y": 3.63}, "method": "Learned potentials made this structure. NEP89 quenched the two films, and PET-MAD relaxed them, and then, with every mass set to 25 u, melted the middle of the stack at 5000 K, held it at 3200 K for 4.5 ps, cooled it to 1400 K in 9 ps and then to 100 K, and relaxed it. r²SCAN at 500 eV (PAW, Γ point, dipole correction) then relaxed it for up to 12 steps, towards 0.12 eV/Å. Atoms tagged 0 stayed where the potentials put them, and those tagged 2 moved as one body. The undoped stacks' and crystalline oxides' values were calculated beforehand in the DFT code, with the same PAW files. A threshold shift is the vacuum step of a blank, which is the same stack with a layer of HfO₂, less this stack's.", "check_against_measurements": "This method missed its check: for six elements, differences between mean shifts were 0.32 V off, where 0.25 was allowed and predicting no change gives 0.44. That supports a large change's direction, and not its size. The other quantities are unchecked. No measured shift was compared for Mo. Measured with Y alone, in other stacks: −0.14 V for 0.1 nm of its oxide, and −0.22 V for 0.7 nm (Zheng et al., IEEE Transactions on Electron Devices, 2022).", "limits": "There is no silicon channel, gate metal or fixed charge, and the layer was put at the interface by hand. The potentials have no explicit long-range electrostatics. PET-MAD's energies favour large dipoles more than r²SCAN's do, so it probably exaggerates differences between layers. The slab's free faces can set its gap. The melt's height is fixed by an assumed volume for each oxide, which the added thickness mostly repeats.", "note": "This is one small glass. Its step scatters from glass to glass by 0.6 to 1.2 V, depending on the layer, so only the mean of many is a prediction. A state's shares are as the DFT code divides it among the atoms, and another division would give other shares.", "zero_of_the_shifts": "The blank only adds HfO₂ to HfO₂, which should shift nothing, yet its vacuum step lies 0.26 ± 0.05 V from that of the stack with no layer, for an unknown cause. So the zero of these shifts is unsure by about that much, and those from the blank were mostly more negative than the measured ones. This layer's mean shift is negative from the blank and positive from the stack with no layer, so the calculation doesn't show which way it moves a threshold.", "threshold_shift_of_all_cells_V": {"mean": -0.226, "standard_error": 0.074, "cells": 128, "mean_from_the_stack_with_no_layer": 0.039}, "r2SCAN": {"vacuum_step_hafnia_less_silica_eV": -1.8, "slab_gap_eV": 2.294, "highest_filled_state_shares": {"O": 0.95, "Si": 0.0, "Hf": 0.04, "Y": 0.0, "Mo": 0.0}, "lowest_empty_state_shares": {"O": 0.39, "Si": 0.0, "Hf": 0.03, "Y": 0.01, "Mo": 0.58}, "threshold_shift_V": -0.199, "largest_force_left_eV_per_angstrom": 0.065, "dopants": {"Mo": {"effective_coordination_number": 4.0, "oxygen_bond_angstrom": 1.792, "share_of_its_oxygens_on_Si": 0.0, "share_of_its_oxygens_on_Hf": 0.47}, "Y": {"effective_coordination_number": 5.32, "oxygen_bond_angstrom": 2.238, "share_of_its_oxygens_on_Si": 0.09, "share_of_its_oxygens_on_Hf": 0.73}}, "Si_O_Si_bridges": 47, "oxygens_on_one_Si": 2, "O_O_bonds": 0}, "HSE06_on_that_structure": {"vacuum_step_hafnia_less_silica_eV": -1.89, "slab_gap_eV": 3.335}, "structure_from_the_learned_potentials": {"cell_angstrom": [10.5, 10.5, 30.0], "elements": "O O O O Si O O Si O O O Si O O Si O O Si O O O O O O O O O O Si O Si O Si O O Si O Si O O O O Si O Si O O Si O O Si Si Si O O Si O O O O O Si Si O Si Si O Si Si Si O O O O O O O O O O O Hf Hf O Hf Hf O O O O O O O O O O O O O Hf O Hf O Hf O O O Hf O O O O Hf O O O O O Hf O Hf O Hf Hf Hf Hf Hf Hf Hf Hf O O O Hf Hf O O Hf O O O Hf O Hf Y O O O Mo O O Mo O Y O O Mo O Mo O Y O O O Y O O O O O", "tags": "10111101010011110011001101001001100010001001010101010111000000010100100111211111222121211122212122222212121112221111221211211111212212222222111211111111111111111111111111", "positions_angstrom": [[1.131, 2.017, 9.75], [8.316, 8.392, 5.419], [5.04, 4.262, 11.606], [1.985, 0.712, 11.868], [1.526, 2.209, 11.304], [7.641, 3.987, 14.392], [6.318, 6.711, 5.24], [4.119, 3.563, 10.466], [1.421, 1.264, 5.494], [6.615, 0.728, 10.152], [6.534, 1.057, 5.919], [5.37, 5.598, 5.932], [4.449, 9.697, 10.311], [4.094, 4.767, 9.361], [8.87, 9.069, 11.472], [0.203, 2.738, 12.049], [9.181, 1.003, 5.56], [1.27, 0.757, 8.791], [7.926, 10.176, 12.166], [8.108, 2.293, 11.735], [0.269, 9.429, 5.695], [5.67, 9.144, 5.727], [8.843, 7.599, 12.166], [3.462, 7.435, 9.192], [2.613, 5.385, 7.535], [6.869, 6.027, 11.793], [7.86, 4.992, 8.096], [8.038, 2.604, 7.277], [5.321, 5.78, 12.2], [3.978, 0.631, 5.695], [2.709, 4.539, 6.151], [9.011, 6.183, 10.02], [3.8, 8.204, 10.613], [3.137, 3.019, 6.448], [5.168, 0.045, 7.992], [8.206, 8.943, 8.319], [1.336, 9.896, 9.616], [0.126, 0.5, 6.078], [1.202, 4.577, 5.558], [2.591, 0.856, 7.864], [2.734, 3.274, 11.324], [9.595, 8.329, 7.74], [6.825, 8.054, 6.001], [4.59, 7.083, 11.471], [2.78, 1.459, 6.363], [4.457, 2.054, 9.827], [8.992, 4.563, 5.757], [8.445, 6.15, 11.56], [10.44, 6.802, 5.766], [7.463, 8.988, 19.08], [10.389, 5.257, 6.239], [1.414, 9.778, 11.233], [3.793, 6.082, 8.376], [10.408, 9.551, 11.714], [9.411, 3.638, 9.878], [7.086, 1.012, 11.704], [3.939, 5.173, 5.263], [8.042, 10.459, 7.754], [7.034, 8.044, 7.63], [0.086, 0.824, 7.69], [4.993, 6.322, 7.332], [9.786, 8.22, 6.125], [7.77, 4.099, 6.747], [8.362, 8.947, 9.92], [9.235, 4.966, 8.966], [5.122, 0.529, 9.562], [6.305, 4.276, 6.088], [5.329, 0.082, 6.369], [9.296, 3.349, 11.486], [7.97, 1.132, 6.642], [10.423, 5.112, 7.874], [2.456, 8.572, 11.493], [0.295, 0.319, 16.855], [4.659, 3.53, 21.05], [5.721, 7.095, 24.706], [5.856, 9.291, 16.735], [7.304, 1.717, 18.946], [4.601, 7.179, 21.101], [1.005, 3.487, 17.138], [1.863, 0.11, 20.864], [8.483, 1.843, 22.943], [1.763, 8.84, 24.332], [4.35, 0.092, 23.233], [7.162, 0.131, 20.989], [9.597, 3.594, 23.233], [3.336, 0.042, 19.45], [5.761, 5.338, 22.75], [4.672, 5.528, 19.181], [2.155, 1.727, 18.9], [4.598, 0.14, 21.087], [8.162, 7.09, 24.758], [2.911, 0.091, 24.756], [3.234, 5.342, 22.944], [4.776, 1.693, 18.978], [0.47, 7.093, 24.704], [6.73, 5.901, 16.18], [5.721, 3.591, 24.708], [0.513, 8.84, 22.747], [2.911, 3.591, 24.76], [1.762, 5.341, 24.332], [8.162, 0.091, 24.756], [7.015, 8.84, 24.333], [9.858, 0.014, 21.107], [1.763, 1.839, 24.332], [9.916, 7.109, 20.955], [0.511, 5.342, 22.746], [1.838, 3.628, 20.699], [0.775, 8.81, 20.605], [1.93, 7.014, 20.767], [3.234, 1.842, 22.944], [8.485, 8.84, 22.943], [8.482, 5.342, 22.942], [6.081, 8.831, 20.636], [3.334, 0.084, 17.268], [2.589, 1.811, 15.099], [9.824, 3.605, 21.108], [8.162, 3.593, 24.76], [5.761, 1.833, 22.75], [8.579, 0.115, 19.53], [0.511, 1.832, 22.748], [3.457, 7.175, 19.388], [1.687, 8.612, 16.081], [7.014, 1.839, 24.334], [5.91, 2.24, 17.294], [1.78, 1.596, 16.802], [0.73, 5.316, 20.615], [0.77, 1.876, 20.613], [6.075, 5.354, 20.619], [4.348, 3.592, 23.236], [5.979, 1.818, 20.687], [2.911, 7.091, 24.758], [5.762, 8.839, 22.75], [10.043, 4.961, 18.967], [9.6, 0.092, 23.231], [7.014, 5.341, 24.334], [3.234, 8.841, 22.943], [0.471, 3.593, 24.702], [4.349, 7.093, 23.233], [5.721, 0.092, 24.706], [0.47, 0.092, 24.704], [7.166, 3.501, 20.852], [8.573, 3.522, 19.401], [2.148, 8.851, 19.042], [9.599, 7.092, 23.231], [8.625, 7.088, 19.14], [9.117, 4.807, 12.203], [9.837, 1.822, 19.199], [3.924, 7.333, 17.068], [4.206, 9.08, 16.517], [9.706, 5.195, 16.065], [5.787, 1.227, 12.596], [7.974, 4.68, 15.883], [9.396, 8.61, 15.983], [3.47, 3.656, 19.188], [10.038, 9.151, 18.915], [2.068, 5.663, 15.976], [0.242, 8.941, 16.949], [7.452, 5.224, 19.063], [0.877, 5.331, 17.18], [4.03, 9.322, 14.784], [4.31, 0.953, 14.066], [4.652, 8.893, 19.155], [5.628, 1.342, 15.68], [4.926, 5.757, 13.76], [4.484, 5.544, 15.804], [4.589, 3.692, 17.061], [2.081, 5.489, 18.696], [0.16, 7.009, 17.665], [7.719, 3.338, 17.11], [7.114, 7.093, 20.813]]}, "structure_after_r2SCAN": {"cell_angstrom": [10.5, 10.5, 30.0], "elements": "O O O O Si O O Si O O O Si O O Si O O Si O O O O O O O O O O Si O Si O Si O O Si O Si O O O O Si O Si O O Si O O Si Si Si O O Si O O O O O Si Si O Si Si O Si Si Si O O O O O O O O O O O Hf Hf O Hf Hf O O O O O O O O O O O O O Hf O Hf O Hf O O O Hf O O O O Hf O O O O O Hf O Hf O Hf Hf Hf Hf Hf Hf Hf Hf O O O Hf Hf O O Hf O O O Hf O Hf Y O O O Mo O O Mo O Y O O Mo O Mo O Y O O O Y O O O O O", "tags": "10111101010011110011001101001001100010001001010101010111000000010100100111211111222121211122212122222212121112221111221211211111212212222222111211111111111111111111111111", "positions_angstrom": [[1.151, 2.007, 9.77], [8.316, 8.392, 5.419], [5.092, 4.276, 11.566], [2.008, 0.703, 11.882], [1.563, 2.207, 11.315], [7.55, 4.099, 14.152], [6.318, 6.711, 5.24], [4.16, 3.56, 10.45], [1.421, 1.264, 5.494], [6.682, 0.735, 10.097], [6.534, 1.057, 5.919], [5.37, 5.598, 5.932], [4.488, 9.723, 10.309], [4.08, 4.775, 9.367], [8.892, 9.074, 11.467], [0.254, 2.77, 12.058], [9.181, 1.003, 5.56], [1.27, 0.757, 8.791], [7.957, 10.196, 12.149], [8.177, 2.298, 11.728], [0.269, 9.429, 5.695], [5.67, 9.144, 5.727], [8.86, 7.609, 12.173], [3.455, 7.454, 9.166], [2.613, 5.385, 7.535], [6.931, 6.015, 11.665], [7.86, 4.992, 8.096], [8.038, 2.604, 7.277], [5.392, 5.808, 12.095], [3.978, 0.631, 5.695], [2.709, 4.539, 6.151], [9.078, 6.204, 9.998], [3.831, 8.227, 10.57], [3.137, 3.019, 6.448], [5.168, 0.045, 7.992], [8.206, 8.943, 8.319], [1.354, 9.903, 9.625], [0.126, 0.5, 6.078], [1.202, 4.577, 5.558], [2.591, 0.856, 7.864], [2.808, 3.225, 11.349], [9.595, 8.329, 7.74], [6.825, 8.054, 6.001], [4.669, 7.112, 11.381], [2.78, 1.459, 6.363], [4.51, 2.067, 9.799], [8.992, 4.563, 5.757], [8.509, 6.169, 11.525], [10.44, 6.802, 5.766], [7.514, 9.076, 18.773], [10.389, 5.257, 6.239], [1.441, 9.766, 11.236], [3.793, 6.082, 8.376], [10.435, 9.54, 11.715], [9.427, 3.647, 9.879], [7.146, 1.032, 11.646], [3.939, 5.173, 5.263], [8.042, 10.459, 7.754], [7.034, 8.044, 7.63], [0.086, 0.824, 7.69], [4.993, 6.322, 7.332], [9.786, 8.22, 6.125], [7.77, 4.099, 6.747], [8.375, 8.94, 9.923], [9.235, 4.966, 8.966], [5.171, 0.545, 9.546], [6.305, 4.276, 6.088], [5.329, 0.082, 6.369], [9.346, 3.372, 11.484], [7.97, 1.132, 6.642], [10.423, 5.112, 7.874], [2.506, 8.579, 11.487], [0.272, 0.392, 16.553], [4.716, 3.629, 20.723], [5.779, 7.191, 24.387], [5.975, 9.362, 16.472], [7.361, 1.801, 18.644], [4.66, 7.274, 20.781], [1.103, 3.581, 16.866], [1.913, 0.207, 20.568], [8.541, 1.94, 22.625], [1.821, 8.937, 24.013], [4.408, 0.188, 22.914], [7.224, 0.222, 20.676], [9.655, 3.69, 22.914], [3.382, 0.138, 19.162], [5.82, 5.435, 22.431], [4.724, 5.627, 18.843], [2.2, 1.818, 18.612], [4.656, 0.24, 20.778], [8.221, 7.186, 24.439], [2.969, 0.188, 24.438], [3.292, 5.438, 22.626], [4.824, 1.78, 18.67], [0.528, 7.19, 24.385], [6.859, 6.014, 16.009], [5.779, 3.687, 24.389], [0.571, 8.936, 22.428], [2.969, 3.687, 24.441], [1.821, 5.437, 24.013], [8.22, 0.187, 24.438], [7.073, 8.937, 24.015], [9.908, 0.1, 20.782], [1.822, 1.936, 24.014], [9.965, 7.2, 20.626], [0.57, 5.438, 22.427], [1.89, 3.73, 20.387], [0.817, 8.905, 20.287], [1.982, 7.113, 20.476], [3.292, 1.939, 22.625], [8.543, 8.937, 22.624], [8.541, 5.439, 22.623], [6.141, 8.922, 20.318], [3.365, 0.167, 16.987], [2.562, 1.895, 14.842], [9.879, 3.706, 20.788], [8.22, 3.689, 24.441], [5.819, 1.93, 22.431], [8.637, 0.201, 19.212], [0.569, 1.929, 22.429], [3.501, 7.273, 19.087], [1.703, 8.708, 15.737], [7.072, 1.936, 24.015], [5.962, 2.297, 16.997], [1.765, 1.65, 16.535], [0.783, 5.421, 20.297], [0.826, 1.977, 20.304], [6.12, 5.439, 20.295], [4.406, 3.689, 22.918], [6.039, 1.908, 20.376], [2.969, 7.187, 24.439], [5.82, 8.936, 22.431], [10.093, 5.057, 18.638], [9.658, 0.189, 22.912], [7.072, 5.438, 24.016], [3.292, 8.938, 22.624], [0.529, 3.69, 24.383], [4.407, 7.19, 22.914], [5.779, 0.189, 24.387], [0.528, 0.188, 24.385], [7.224, 3.585, 20.552], [8.628, 3.608, 19.102], [2.201, 8.944, 18.756], [9.658, 7.188, 22.912], [8.663, 7.17, 18.812], [9.188, 4.839, 12.19], [9.9, 1.915, 18.884], [3.969, 7.466, 16.831], [4.318, 9.195, 16.275], [9.799, 5.228, 15.709], [5.814, 1.285, 12.467], [8.036, 4.761, 15.618], [9.434, 8.697, 15.57], [3.51, 3.746, 18.871], [10.087, 9.228, 18.58], [2.15, 5.761, 15.732], [0.246, 9.009, 16.583], [7.501, 5.295, 18.757], [0.918, 5.415, 16.885], [4.112, 9.376, 14.541], [4.242, 1.007, 13.805], [4.705, 9.003, 18.842], [5.576, 1.339, 15.45], [5.021, 5.837, 13.653], [4.575, 5.66, 15.665], [4.668, 3.761, 16.786], [2.119, 5.605, 18.415], [0.175, 7.103, 17.317], [7.791, 3.396, 16.811], [7.165, 7.178, 20.486]]}, "run_times": ["melt and quench of 2 cells with the learned potential PET-MAD, 64 runs (170 atoms): 2,051 to 5,493 s each on 4 vCPUs (AMD EPYC, Intel Xeon).", "r²SCAN relaxation, 128 runs (170 atoms): 131 to 1,350 s each on 16 vCPUs (AMD EPYC, Intel Xeon).", "HSE06 single point, 4 runs (170 atoms): 487 to 845 s each on 16 vCPUs (AMD EPYC, Intel Xeon)."]}